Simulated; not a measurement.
{"formula": "Na3Ca4(PO4)3(TeO3)", "space_group": "P6_3", "property": "refractive index and optical absorption", "method": {"name": "r²SCAN by independent particles, moved to HSE06's gap, without excitons, local fields, phonons or spin–orbit coupling", "program": "dft", "known_error": "In our tests on 54 crystals with direct gaps over 1.2 eV, it missed the refractive index measured below the gap by 3% on average, while Abbe numbers were about a quarter too high, and absorption near the edge was often only half the measured."}, "notes": ["If p, d or f levels of Te form a band edge, spin–orbit coupling mixes them, which can brighten a weak or forbidden transition, though not one that parity forbids, and can shrink the spread between polarisations.", "The onsets share the error of HSE06's gap. In our tests on 19 crystals other than halides to which it gave over 6 eV, HSE06 missed the measured gap, mostly an edge of absorption, by 0.65 eV on average, and was usually too narrow.", "The remaining notes are on the crystal's structure and ground state.", "The gap in r²SCAN is typically 20 to 30% too narrow, by our tests."], "structure": {"cell": {"a": 10.698, "c": 6.917}, "sites": [["Na", "6c", 0.1589, 0.3392, 0], ["Ca", "2a", 0, 0, 0.2679], ["Ca", "6c", 0.056, 0.5403, 0.7288], ["P", "6c", 0.1662, 0.8198, 0.4891], ["Te", "2b", "1/3", "2/3", 0.1727], ["O", "6c", 0.0598, 0.6634, 0.4302], ["O", "6c", 0.08, 0.9007, 0.5229], ["O", "6c", 0.0981, 0.3766, 0.3315], ["O", "6c", 0.161, 0.6157, 0.0404], ["O", "6c", 0.1903, 0.4261, 0.6788]], "relaxed_in": "r²SCAN", "starting_structure": "a calculated one from the Materials Cloud three-dimensional crystals database, as copied in the data set Massive Atomic Diversity"}, "values": {"refractive_index_at_long_wavelengths": 1.67, "electronic_permittivity": 2.79, "refractive_index_at_589_nm": 1.69, "refractive_index_at_589_nm_by_polarisation": {"across c": 1.7, "along c": 1.66}, "birefringence_at_long_wavelengths": 0.034, "birefringence_at_589_nm": 0.038, "abbe_number": 53, "onset_of_direct_absorption_at_1_per_μm_eV": 6.26, "onset_above_band_gap_eV": 0.0, "onset_of_direct_absorption_at_10_per_μm_eV": 6.75, "direct_absorption_at_589_nm_per_μm": 0, "efficiency_of_an_ideal_solar_cell_0.5_μm_thick_by_direct_absorption_percent": 0.0}, "ground_state": {"method": "r²SCAN", "program": "dft", "energy_above_hull_meV_per_atom": 0, "magnetic_order": "none"}, "notes_on_the_results": {"notes": ["Every transition is moved up by 0.98 eV, which makes the least direct gap 6.26 eV, as in HSE06. That is also its band gap.", "The transition across r²SCAN's least direct gap, at K, is weak: its Kane energy 2|p|²/m is 0.64 eV, as a mean over polarisations (0.97 across c and 0.00 along c). That is summed over the 2 transitions within about 0.03 eV of the lowest. The first transition at that point whose mean Kane energy is 1 eV or more lies 0.56 eV higher.", "Some polarisation reaches 1 per μm at 6.26 eV, and at 6.46 eV all of them do, a spread of 0.20 eV. By axis, it is first reached at 6.26 eV across c and 6.46 eV along c.", "Up to 13 eV, the mean ε₂, smoothed by 0.1 eV, has peaks of 2.2 at 7.0 eV and 4.1 at 10.7 eV."]}, "run_times": {"this_property": ["HSE06 single point with band energies (52 atoms, 12 k-points, bands at 4 k-points): 2.0 min on 16 vCPUs (AMD EPYC).", "r²SCAN single point with independent-particle optics (52 atoms, 36 k-points, 377 bands, k·p interpolation between the k-points): 93 s on 16 vCPUs (AMD EPYC).", "r²SCAN single point with independent-particle optics (52 atoms, 36 k-points, 1 k-point for the optics, 135 empty bands): 51 s on 16 vCPUs (AMD EPYC).", "Together these used 70 vCPU-minutes."]}}